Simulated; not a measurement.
{"formula": "TiO2", "space_group": "Pbca", "property": "point defect", "of": {"defect": "interstitial Ti"}, "method": {"name": "r²SCAN supercell at one k-point, searched from several starting structures in PBEsol, relaxed in VASP, given its energies by single points in our DFT code, corrected for its size, and set against HSE06's band edges", "program": "VASP 6.6.1 for the supercells' structures, with our DFT code for their energies, our DFT code for the band edges and the permittivity, and pydefect 0.10.1 for the correction", "known_error": "This sort of defect wasn't checked systematically, but donors' levels deeper than 0.1 eV were 0.4 eV from measured ones on average, and anion vacancies' 0.6 eV; formation energies were 0.5 eV off for Schottky and Frenkel pairs, nearly all in halides, and a like calculation of neutral oxygen vacancies was 0.8 eV off. All those tests but the oxygen vacancies' had VASP's energies for the supercells, and not our DFT code's. The cells weren't relaxed again in our DFT code, which would usually change the energies only slightly. A capture's relaxation and emission peak are more sensitive to that."}, "notes": ["Charges from +4 to +2 were calculated, in a supercell of 96 atoms whose images lie 10.7 Å apart. There, at one mean-value k-point, away from Γ, VASP relaxed ten defect structures with PBEsol, and then, with r²SCAN, the best at each charge that the defect held. A relaxation stops, often at its first step in the second functional, once it is predicted to gain under 4 meV more in the first or 8 meV in the second, and that gain is counted. One that runs out of steps may have up to 50 meV left. The size correction (after Kumagai and Oba) uses a static permittivity of 51 to 78 by axis.", "Where Ti has a partly filled d or f shell, its levels are less sure, since r²SCAN misplaces such a shell.", "The remaining notes are on the crystal's structure and ground state.", "The gap in r²SCAN is typically 20 to 30% too narrow, by our tests."], "caution": "Some of these results are doubtful; see the notes after them.", "values": {"host_band_gap_eV": 3.87, "stable_charges": [4, 3, 2, 1], "further_charges_may_be_stable": true, "transition_levels": [{"charges": "+4/+3", "above_valence_band_eV": 3.28, "below_conduction_band_eV": 0.59}, {"charges": "+3/+2", "above_valence_band_eV": 3.36, "below_conduction_band_eV": 0.51}, {"charges": "+2/+1", "above_valence_band_eV": null, "below_conduction_band_eV": null}], "formation_energy_with_fermi_level_at_valence_band_top_eV": {"+4": -12.59, "+3": -9.31, "+2": -5.95, "+1": null}, "formation_energy_with_fermi_level_in_mid_gap_eV": -4.85, "growth_for_these_energies": {"favours_the_defect": "most", "chemical_potentials_from_elements_at_0_K_eV": {"Ti": -2.12}, "in_equilibrium_with": ["solid Ti₆O₁₁ from the Materials Project"]}, "opposite_growth": {"chemical_potentials_from_elements_at_0_K_eV": {"Ti": -7.76}, "in_equilibrium_with": ["O₂ gas at 1000 K and 1 bar"], "adds_to_formation_energy_eV": 5.65}, "unpaired_electrons": {"+4": 0, "+3": 1, "+2": 0}, "capture_of_a_carrier": {"charge_before": 3, "captures": "hole", "zero_phonon_line_eV": 3.28, "relaxation_energy_eV": 0.54, "mean_phonon_energy_meV": 73, "huang_rhys_factor": null, "classical_barrier_to_nonradiative_capture_eV": null, "emission_peak_if_radiative_eV": 2.74, "emission_width_at_300_K_eV": 0.5}}, "structure": {"cell": {"a": 5.135, "b": 9.189, "c": 5.454}, "sites": [["Ti", "8c", 0.1382, 0.129, 0.0944], ["O", "8c", 0.0353, 0.7302, 0.11], ["O", "8c", 0.1829, 0.5103, 0.3511]], "relaxed_in": "r²SCAN", "starting_structure": "a measured one from the Crystallography Open Database"}, "ground_state": {"method": "r²SCAN", "program": "our DFT code", "energy_above_hull_meV_per_atom": 0, "magnetic_order": "none"}, "notes_on_the_results": {"notes": ["Aligned by the mean electrostatic potential, HSE06's valence-band top lies 0.63 eV below r²SCAN's, and its conduction-band bottom 0.51 eV above r²SCAN's, whose gap is 2.72 eV with the supercell's settings. Unless it is said below, a deep level stays put while those edges move, so its depth changes by that edge's shift.", "The formation energies and levels are from single points in our DFT code with r²SCAN, at the same k-point, on the structures that VASP relaxed: the perfect cell's and the defect's at charges of +4, +3 and +2, and also as the trapped electron distorts it. The elements' energies are our DFT code's too, as the chemical potentials are. The structures, the spins, the orbitals that decide which states count, the band masses and the relaxation that follows a capture are VASP's. So are r²SCAN's own gap and band edges above, and the energy by which the perfect crystal traps a carrier, which therefore compares only roughly with the energies here.", "The level (+2/+1) isn't settled: at a charge of +1, its electron might trap itself in so polar a crystal, and no distortion that would trap it was calculated. It isn't known whether the defect can turn negative.", "At a charge of +4, it has 5 O at 1.83 to 1.95 Å. At a charge of +3, with one unpaired electron, it has 6 O at 1.90 to 2.22 Å. At a charge of +2, it has 6 O at 1.92 to 2.15 Å.", "From its element at 0 K, whatever else that would form, it costs 2.12 eV less.", "At a charge of +3 the defect can capture a hole from the valence-band top, which frees 3.28 eV. The atoms then move, by 1.8 amu^½ Å in mass-weighted distance, and give 0.54 eV to phonons, so the emission peaks at 2.74 eV. Of that relaxation, 0.30 eV is the correction for the cell's size, mostly for the ions' polarisation beyond it. The motion and its forces are only those within the cell. By the forces that set off that motion, the phonons' mean energy is 73 meV. That makes the band 0.47 eV wide at half its height in the cold, and 0.50 eV at 300 K. The classical barrier to capture and the Huang–Rhys factor are too sensitive to the small forces that were left on the initial structure to be given. Any error in HSE06's gap passes into these energies. Stiff modes rule the phonons' mean energy, so a Huang–Rhys factor made from it would be a lower bound. The hole is taken from its band's edge, though by this method it first traps itself in this crystal, by 0.23 eV, which would lower the zero-phonon line by as much. In our tests in GaN, this method's emission peaks were 0.15 to 0.9 eV too low.", "These further numbers aren't settled. With a calculated band mass of 1.6 free-electron masses, a hydrogen-like model would bind the electron at a charge of +1 by roughly 0.023 eV.", "Whether a charge more negative than +1 is stable isn't known, since that turns on an energy that this method can't give.", "These numbers aren't settled, and are only for information. With the Fermi level at the valence-band top, the formation energy came out at −2.11 eV or less at a charge of +1 and 1.76 eV or less at 0. A bound isn't a run's energy, but that of the next charge with a weakly bound carrier added.", "O₂ is taken as no richer than at 1000 K and 1 bar, and all else is at 0 K. With the Fermi level less than 3.15 eV above the valence-band top its energy is below zero, so it would form until it had pushed the Fermi level back.", "The charge +3 is stable by only 0.04 eV, which is within this method's error, so it may not be stable at all. Each charge's spin was chosen in PBEsol, at a k-point that splits degenerate levels, so a higher one may be the true one. Only its likeliest places were calculated, so a lower one may have been missed. Only the nearest neighbours are listed, so longer bonds may be left out. In such a compound of Ti, HSE06's gap may be too wide as well as too narrow, and the levels' depths err with it. The edges' error also passes into the formation energies of charged states, and of those with a shallow or localised carrier.", "Another form of this crystal is 5 meV per atom lower, so this one may be unstable to a distortion that this supercell can't hold."]}, "run_times": {"this_property": ["Our DFT code, r²SCAN single point, 6 runs: from 10 s (24 atoms, 36 k-points) to 2.1 min (97 atoms, 1 k-point, spin-polarised, charged cell) on 4 vCPUs, summing to 5.8 min.", "Our DFT code, HSE06 single point with band energies (24 atoms, 54 k-points, bands at 1 k-point): 77 s on 16 vCPUs (AMD EPYC).", "Our DFT code, r²SCAN single point with band energies, 2 runs (24 atoms, 72 k-points): 15 s (bands at 4 k-points) and 37 s (bands at 14 k-points) on 4 vCPUs.", "Our DFT code, r²SCAN DFPT Γ-point phonons, permittivity and Born charges with their ground state (24 atoms, 72 k-points, further k-points of its own for the field's response): 79 s on 16 vCPUs (AMD EPYC).", "pydefect, finite-size charge corrections, 22 runs: 2 to 6 s each on 4 vCPUs, summing to 66 s.", "Its runs, timed or not, include those on the perfect crystal, and any on an element, but not those behind its hull of competing phases."]}}